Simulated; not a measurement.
{"formula": "Rb2Li2PuO6", "space_group": "R-3m", "property": "Bader charges", "method": {"name": "r²SCAN, with Bader's analysis of the density", "program": "our DFT code", "known_error": "In our tests on over 100 crystals, our DFT code's and VASP's mean charges of an element differed by 0.01 e in the median, and by about 0.3 e at most, in perchlorates, where our DFT code's match a calculation with all the electrons."}, "notes": ["A Bader charge is not an oxidation state: in a salt it's usually smaller, and in an alloy it also counts how the atoms share the space.", "Our own script averages the atoms' charges, and gives any maximum of the density on a bond between two like atoms of a non-metal or metalloid to those atoms.", "The values leave out spin–orbit coupling.", "The remaining notes are on the crystal's structure and ground state.", "The ground state's two gaps alone don't show whether spin–orbit coupling has inverted the bands.", "With spin–orbit coupling a gap in r²SCAN is usually too narrow, unless the bands are inverted, so it needn't be nearer the real one than the gap without.", "r²SCAN can choose the wrong magnetic order, or give one to a crystal that really has none."], "caution": "The crystal's structure or ground state is in some doubt; see the notes after the results.", "structure": {"cell": {"a": 5.913, "c": 17.158}, "sites": [["Rb", "6c", 0, 0, 0.2191], ["Li", "6c", 0, 0, 0.4045], ["Pu", "3a", 0, 0, 0], ["O", "18h", 0.1532, 0.8468, 0.0684]], "relaxed_in": "r²SCAN", "starting_structure": "a calculated one from the Alexandria database"}, "values": {"mean_charges_e": {"Rb": 0.87, "Li": 0.9, "Pu": 2.82, "O": -1.06}, "mean_basin_volumes_Å3": {"Rb": 24.8, "Li": 3.5, "Pu": 12.3, "O": 17.4}}, "ground_state": {"method": "r²SCAN", "program": "our DFT code", "energy_above_hull_meV_per_atom": 110, "magnetic_order": "ferrimagnetic"}, "notes_on_the_results": {"notes": ["The remaining notes are on the crystal's structure and ground state.", "Where a spin is spread over several atoms, as here, the gap in r²SCAN was typically about half of HSE06's in our tests."]}, "run_times": {"this_property": ["Our DFT code, r²SCAN single point with Bader charges (11 atoms, 245 k-points, spin-polarised): 79 s on 4 vCPUs (Intel Xeon)."]}}